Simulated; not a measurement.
{"formula": "SrPd2O4", "space_group": "I4_1/a", "property": "magnetocrystalline anisotropy and orbital moments", "method": {"name": "r²SCAN with spin–orbit coupling, by second variation with a local stand-in for r²SCAN's exchange–correlation kernel in the spins' response", "program": "dft", "known_error": "On 20 ferromagnetic metals in our tests, given their measured structures and orders, it had the measured easy direction for 15 and the anisotropy constant within a factor of two for 10, but another order can reverse its sign."}, "notes": ["These values belong to the calculated collinear order, which may well not be the real one, and another order would have others.", "The finest k-mesh has 1,728 points, with 109 empty bands and a smearing of 0.1 eV.", "The remaining notes are on the crystal's structure and ground state.", "Without a U, r²SCAN can turn an insulating oxide or halide with moments into a metal.", "r²SCAN can give a metal moments that are too large, or that the real one lacks, and can choose the wrong order."], "values": {"anisotropy_constant_MJ_per_m3": null}, "structure": {"origin_choice": 2, "cell": {"a": 6.02, "c": 10.24}, "sites": [["Sr", "4a", 0, 0.25, 0.125], ["Pd", "8d", 0, 0, 0.5], ["O", "16f", 0.1475, 0.0293, 0.3286]], "relaxed_in": "r²SCAN", "starting_structure": "a calculated one from the Alexandria database"}, "ground_state": {"method": "r²SCAN", "program": "dft", "energy_above_hull_meV_per_atom": 48, "magnetic_order": "ferromagnetic"}, "notes_on_the_results": {"notes": ["None of the figures below is given as a value, since it is an oxide or a halide that comes out as a metal, which is often false and then spoils the anisotropy.", "Spin–orbit coupling is added to the collinear state by second variation. In r²SCAN the spin moments within atomic spheres are Pd 0.45, O 0.20 μB. The net spin moment gives μ₀M = 0.25 T.", "The spins come out lying in the plane at right angles to c. Along c they cost 1.24 meV per magnetic atom more, so K = −4.28 MJ/m³, to within about 0.55 from the k-points and their smearing.", "Orbital moments within atomic spheres, in second variation, with the spins along c and then along a, and positive where parallel to the atom's spin: Pd 0.110 and 0.070; O 0.003 and 0.006 μB."]}, "run_times": {"this_property": ["r²SCAN single point with force-theorem magnetic anisotropy, 2 runs (14 atoms, 6×6×6 k-mesh, spin-polarised): 35 s and 94 s (12×12×12 k-mesh for the non-self-consistent bands) on 16 vCPUs (AMD EPYC).", "pymatgen, Ewald sums of magnetic dipoles: 1 s on 4 vCPUs (Intel Xeon).", "Together these used 34 vCPU-minutes."]}}